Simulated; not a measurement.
{"material": "amorphous Ga₂Hf₂O₇ on InGaAs₂", "family": "amorphous insulators on silicon, germanium and other cubic channels", "design": {"channel": "InGaAs2", "host": "Ga", "guest": "Hf", "share": 0.5, "nitrogen": 0}, "what": "one periodic stack of amorphous Ga₂Hf₂O₇ and InGaAs₂(001), with two interfaces", "formula": "Ga52Hf28In24As40O110", "method": "A stack is periodic, with two abrupt interfaces on InGaAs₂(001), and has no native oxide, interlayer, hydrogen or fixed charge. Both of the channel's faces end in Ga and In. The insulator has just enough extra anions to take the electrons of the faces' cut bonds. The channel is an unstrained, ordered cell of eight atoms, and not a random alloy. The insulator was melted and quenched between the faces by the learned potential PET-MAD, with every mass set to 25 u, under restraints that keep the channel whole, its back bonds free of anions, the anions apart and the film unpolarised. Then r²SCAN relaxed it for up to about eight steps at one k-point, with the channel's inner planes held, and lined up the two sides by the potentials at their atoms. The insulator's edges are medians over 6 cells of the glass alone, which PET-MAD quenched and r²SCAN relaxed. They are from PBE0 with 1/ε∞ of exact exchange, in one snapshot of PET-MAD's zero-point and 300 K vibrations. The channel's edges are HSE06's at r²SCAN's lattice, with the valence edge raised as spin–orbit coupling raises r²SCAN's. The code is our DFT code, but for the channel's lattice and spin–orbit shift and the glass's ε∞, which are VASP's.", "check_against_measurements": {"summary": "This method failed its check, against internal photoemission from one group on 12 channels and photoemission from seven groups on silicon. Between channels, a change in the insulator's conduction edge over the channel's valence edge was 0.68 eV off (root mean square), where 0.5 was allowed and predicting no change gives 0.70. A change of insulator was 0.69 eV off for electrons, against 0.64, and 0.87 for holes, against 0.92. Without silica, both were about twice as far off as predicting no change. Against internal photoemission, the conduction edges of insulators other than silica lay 0.5 eV too low on silicon, on average, and 0.5 eV too high on germanium. Barriers for holes were 0.7 eV too high on average, and Al₂O₃'s and HfO₂'s on silicon 0.9 to 2.3 eV too high. Nine of the alloy channels weren't compared, SiGe among them. The channel's gap, which the barrier for electrons subtracts, is unchecked, as are the density, the permittivity and the bonds.", "properties": {}}, "caveats": ["The potential feels no long-range field, and it sets where the ions near the interface end up, and so the interface's dipole. Melting eight pairs again in r²SCAN moved their mean barriers by up to 0.7 eV, and the standard errors leave that out.", "A stack has a gap if r²SCAN gives it over 0.3 eV at its one k-point. The others are averaged in, and the mean is unsound if they are the majority.", "By our own rule, a cell is partly crystallised if its cations' strongest Bragg peak is over half a perfect crystal's. Glassy ones have 0.15 to 0.4 of it, and some lie between.", "The hybrid's gaps of these glasses can miss those of real films by about 2 eV either way. Silica's is 9.9 eV against a measured 8.9 (Afanas'ev and Stesmans, 2000)."], "against_photoemission": "This very pair wasn't compared. In the check's HfO₂ on InGaAs₂, the insulator's conduction edge over the channel's valence edge is within 0.1 eV of one group's measured value, and the barrier for holes is 0.55 eV above what follows from that group's gap of the insulator. This design may miss by another amount.", "this_stack": {"electron_barrier_ev": 2.277, "hole_barrier_ev": 2.8, "r2scan_gap_at_one_k_point_ev": 1.399}, "mean_of_all_stacks": {"electron_barrier_ev": 2.146, "hole_barrier_ev": 2.93, "percent_with_a_gap": 100.0}, "partly_crystallised": false, "strongest_bragg_peak_of_the_cations": 0.208, "mean_atom_of_the_channel_faces": {"bonds_to_insulator_anions": 2.25, "bonds_to_insulator_cations": 0.312, "bonds_along_the_face": 0.0, "share_with_under_four_bonds": 0.0}, "largest_force_left_ev_angstrom": 0.255, "quench_ps": 13.8, "structure_from_learned_potential": {"lattice_angstrom": [[11.782, 0.0, 0.0], [0.0, 11.782, 0.0], [0.0, 0.0, 32.844]], "sites_fractional": [["Ga", 0.0125, 0.9784, 0.4515], ["In", 0.2376, 0.2669, 0.4534], ["Ga", 0.9653, 0.4952, 0.4464], ["In", 0.2756, 0.7853, 0.4619], ["Ga", 0.4872, 0.0076, 0.4459], ["In", 0.7712, 0.2588, 0.4425], ["Ga", 0.4773, 0.4771, 0.4338], ["In", 0.7831, 0.7871, 0.4624], ["As", 0.1003, 0.3769, 0.4046], ["As", 0.373, 0.138, 0.405], ["As", 0.1305, 0.8676, 0.4055], ["As", 0.383, 0.6422, 0.4039], ["As", 0.6203, 0.3685, 0.3973], ["As", 0.8988, 0.1146, 0.4065], ["As", 0.6213, 0.8763, 0.4107], ["As", 0.8788, 0.6466, 0.4055], ["Ga", 0.0022, 0.2492, 0.3585], ["In", 0.2513, 0.0022, 0.3592], ["Ga", 0.0045, 0.7509, 0.3594], ["In", 0.2479, 0.5038, 0.3613], ["Ga", 0.4949, 0.2465, 0.3569], ["In", 0.7486, 0.9977, 0.3608], ["Ga", 0.5048, 0.752, 0.3594], ["In", 0.7561, 0.5109, 0.3586], ["As", 0.1151, 0.125, 0.3139], ["As", 0.385, 0.375, 0.3139], ["As", 0.1151, 0.625, 0.3139], ["As", 0.385, 0.875, 0.3139], ["As", 0.6151, 0.125, 0.3139], ["As", 0.885, 0.375, 0.3139], ["As", 0.6151, 0.625, 0.3139], ["As", 0.885, 0.875, 0.3139], ["Ga", 0.0, 0.0, 0.269], ["In", 0.25, 0.25, 0.269], ["Ga", 0.0, 0.5, 0.269], ["In", 0.25, 0.75, 0.269], ["Ga", 0.5, 0.0, 0.269], ["In", 0.75, 0.25, 0.269], ["Ga", 0.5, 0.5, 0.269], ["In", 0.75, 0.75, 0.269], ["As", 0.1151, 0.375, 0.2242], ["As", 0.385, 0.125, 0.2242], ["As", 0.1151, 0.875, 0.2242], ["As", 0.385, 0.625, 0.2242], ["As", 0.6151, 0.375, 0.2242], ["As", 0.885, 0.125, 0.2242], ["As", 0.6151, 0.875, 0.2242], ["As", 0.885, 0.625, 0.2242], ["Ga", 0.0, 0.25, 0.1794], ["In", 0.25, 0.0, 0.1794], ["Ga", 0.0, 0.75, 0.1794], ["In", 0.25, 0.5, 0.1794], ["Ga", 0.5, 0.25, 0.1794], ["In", 0.75, 0.0, 0.1794], ["Ga", 0.5, 0.75, 0.1794], ["In", 0.75, 0.5, 0.1794], ["As", 0.1151, 0.125, 0.1345], ["As", 0.385, 0.375, 0.1345], ["As", 0.1151, 0.625, 0.1345], ["As", 0.385, 0.875, 0.1345], ["As", 0.6151, 0.125, 0.1345], ["As", 0.885, 0.375, 0.1345], ["As", 0.6151, 0.625, 0.1345], ["As", 0.885, 0.875, 0.1345], ["Ga", 0.9996, 0.9955, 0.0875], ["In", 0.2516, 0.2497, 0.0903], ["Ga", 0.0017, 0.5007, 0.0911], ["In", 0.2499, 0.7533, 0.0868], ["Ga", 0.5002, 0.0034, 0.0887], ["In", 0.7545, 0.2405, 0.088], ["Ga", 0.4972, 0.5027, 0.0915], ["In", 0.7574, 0.7495, 0.0878], ["As", 0.1248, 0.3851, 0.0462], ["As", 0.3847, 0.1323, 0.0419], ["As", 0.1043, 0.8669, 0.0419], ["As", 0.3908, 0.6203, 0.0437], ["As", 0.6088, 0.3727, 0.0483], ["As", 0.8816, 0.1173, 0.0375], ["As", 0.6192, 0.8803, 0.0436], ["As", 0.9099, 0.6305, 0.0446], ["Ga", 0.0197, 0.2521, 0.0046], ["In", 0.2195, 0.0224, 0.0059], ["Ga", 0.0565, 0.6894, 0.982], ["In", 0.247, 0.5102, 0.9929], ["Ga", 0.4697, 0.2915, 0.0011], ["In", 0.748, 0.9795, 0.9878], ["Ga", 0.5348, 0.7244, 0.0027], ["In", 0.7487, 0.5084, 0.015], ["O", 0.7895, 0.0928, 0.6609], ["O", 0.3791, 0.3958, 0.97], ["O", 0.3334, 0.7511, 0.5766], ["O", 0.5409, 0.0914, 0.7029], ["O", 0.0847, 0.819, 0.5985], ["O", 0.9714, 0.3072, 0.7941], ["Ga", 0.4318, 0.9865, 0.5278], ["Hf", 0.5563, 0.1357, 0.9086], ["Ga", 0.8515, 0.1983, 0.7915], ["Ga", 0.0809, 0.7869, 0.6949], ["O", 0.5349, 0.9399, 0.5644], ["O", 0.8494, 0.7615, 0.6461], ["O", 0.3557, 0.4007, 0.4596], ["Ga", 0.7953, 0.4812, 0.6045], ["Ga", 0.6969, 0.3498, 0.8573], ["O", 0.7781, 0.915, 0.7023], ["Ga", 0.4312, 0.3603, 0.916], ["O", 0.3697, 0.5992, 0.8652], ["O", 0.3459, 0.2288, 0.6919], ["Hf", 0.2751, 0.9493, 0.7789], ["Ga", 0.3632, 0.4964, 0.5043], ["Hf", 0.0242, 0.8841, 0.5393], ["Hf", 0.2718, 0.473, 0.6058], ["O", 0.6799, 0.5052, 0.7507], ["Hf", 0.6806, 0.7022, 0.6387], ["O", 0.7364, 0.6256, 0.4948], ["O", 0.2144, 0.8277, 0.6591], ["Ga", 0.649, 0.3507, 0.7544], ["O", 0.0137, 0.753, 0.822], ["O", 0.6516, 0.6688, 0.8989], ["O", 0.0537, 0.6628, 0.6613], ["O", 0.0889, 0.0156, 0.4994], ["O", 0.3173, 0.9988, 0.8352], ["Ga", 0.1774, 0.1041, 0.5352], ["O", 0.8862, 0.0849, 0.8282], ["Hf", 0.1789, 0.2404, 0.6626], ["Hf", 0.0044, 0.7604, 0.8865], ["O", 0.6881, 0.7034, 0.7043], ["O", 0.1633, 0.4203, 0.6533], ["O", 0.8179, 0.5077, 0.9556], ["O", 0.4424, 0.6735, 0.726], ["O", 0.4154, 0.2174, 0.8863], ["Ga", 0.0584, 0.1749, 0.9272], ["O", 0.1397, 0.6606, 0.8923], ["Hf", 0.6898, 0.4595, 0.4992], ["O", 0.6703, 0.2849, 0.4941], ["Hf", 0.8104, 0.0436, 0.8835], ["O", 0.6756, 0.9319, 0.8589], ["O", 0.1913, 0.2387, 0.5112], ["O", 0.5123, 0.3428, 0.6532], ["O", 0.2585, 0.9474, 0.9508], ["O", 0.1547, 0.7945, 0.5116], ["Ga", 0.9431, 0.4195, 0.8328], ["Ga", 0.1316, 0.9585, 0.6301], ["Hf", 0.5777, 0.3988, 0.6056], ["O", 0.9213, 0.8857, 0.4839], ["O", 0.721, 0.8398, 0.9442], ["O", 0.5174, 0.767, 0.8546], ["O", 0.3153, 0.7796, 0.7981], ["O", 0.6646, 0.6469, 0.9867], ["Ga", 0.2144, 0.7275, 0.6117], ["Ga", 0.7622, 0.5702, 0.794], ["O", 0.8802, 0.9224, 0.5814], ["O", 0.6685, 0.5311, 0.6355], ["O", 0.8447, 0.8787, 0.7831], ["O", 0.593, 0.6958, 0.5792], ["O", 0.6794, 0.9012, 0.6207], ["O", 0.8485, 0.1437, 0.7406], ["O", 0.469, 0.7764, 0.9541], ["O", 0.7197, 0.0992, 0.555], ["O", 0.0586, 0.44, 0.8699], ["Hf", 0.5834, 0.849, 0.904], ["Hf", 0.2414, 0.9823, 0.8872], ["O", 0.0696, 0.5351, 0.9626], ["O", 0.9823, 0.7094, 0.5444], ["Ga", 0.0277, 0.3521, 0.7445], ["O", 0.7638, 0.3326, 0.6241], ["O", 0.1196, 0.1496, 0.9792], ["O", 0.266, 0.2824, 0.8109], ["O", 0.9208, 0.3802, 0.7025], ["O", 0.8877, 0.8899, 0.8715], ["O", 0.6822, 0.1941, 0.8723], ["O", 0.0635, 0.5062, 0.737], ["Hf", 0.0321, 0.5002, 0.6751], ["O", 0.4916, 0.5948, 0.7957], ["O", 0.6988, 0.0577, 0.9339], ["Hf", 0.3313, 0.6101, 0.7686], ["Ga", 0.3129, 0.7977, 0.9491], ["O", 0.109, 0.9559, 0.7793], ["Ga", 0.5215, 0.2477, 0.6949], ["O", 0.4374, 0.9102, 0.6574], ["Hf", 0.7065, 0.0616, 0.7216], ["O", 0.6867, 0.5045, 0.8359], ["O", 0.3155, 0.4564, 0.7492], ["O", 0.5231, 0.5044, 0.4913], ["O", 0.6885, 0.2622, 0.7087], ["Ga", 0.5316, 0.9692, 0.6186], ["O", 0.8989, 0.6206, 0.8938], ["O", 0.9947, 0.3093, 0.9498], ["O", 0.5195, 0.2661, 0.566], ["O", 0.5484, 0.4248, 0.8852], ["O", 0.4599, 0.1066, 0.63], ["O", 0.3043, 0.621, 0.6431], ["O", 0.4831, 0.9845, 0.9093], ["O", 0.535, 0.2493, 0.9525], ["O", 0.8475, 0.3777, 0.8748], ["Ga", 0.589, 0.6403, 0.7449], ["Hf", 0.0532, 0.6493, 0.7739], ["O", 0.1869, 0.5769, 0.8071], ["O", 0.4981, 0.3049, 0.749], ["O", 0.8337, 0.4186, 0.4652], ["O", 0.2841, 0.3941, 0.8924], ["Hf", 0.3177, 0.2858, 0.7538], ["O", 0.7294, 0.3004, 0.8004], ["O", 0.9357, 0.092, 0.9167], ["O", 0.0143, 0.9223, 0.6687], ["O", 0.7995, 0.6442, 0.5858], ["Ga", 0.4494, 0.6675, 0.5972], ["O", 0.051, 0.5352, 0.4892], ["Ga", 0.6122, 0.1782, 0.5292], ["O", 0.5099, 0.7114, 0.6485], ["Hf", 0.3728, 0.0478, 0.6917], ["O", 0.2191, 0.6973, 0.9765], ["Ga", 0.6993, 0.8847, 0.806], ["O", 0.3402, 0.8967, 0.7235], ["O", 0.4437, 0.5038, 0.593], ["O", 0.7001, 0.7186, 0.7831], ["O", 0.6432, 0.9848, 0.77], ["O", 0.2198, 0.07, 0.6567], ["O", 0.1078, 0.0192, 0.5768], ["O", 0.9552, 0.7373, 0.732], ["Hf", 0.8453, 0.2523, 0.6683], ["Hf", 0.1392, 0.6238, 0.526], ["Hf", 0.3724, 0.7667, 0.6808], ["O", 0.1801, 0.7106, 0.7358], ["Hf", 0.9627, 0.6835, 0.6047], ["O", 0.3305, 0.0828, 0.5537], ["O", 0.388, 0.916, 0.4799], ["O", 0.0989, 0.9158, 0.8697], ["Hf", 0.9792, 0.9276, 0.8159], ["Ga", 0.2755, 0.2538, 0.8636], ["O", 0.2591, 0.4754, 0.5449], ["Hf", 0.7791, 0.676, 0.9375], ["Ga", 0.7209, 0.9485, 0.5617], ["Hf", 0.8511, 0.9367, 0.6444], ["O", 0.937, 0.511, 0.6234], ["O", 0.1785, 0.1535, 0.8914], ["Hf", 0.9547, 0.4634, 0.9231], ["O", 0.0122, 0.2231, 0.6532], ["O", 0.152, 0.2766, 0.7249], ["O", 0.2822, 0.2919, 0.6097], ["O", 0.7038, 0.4472, 0.558], ["Hf", 0.5464, 0.5863, 0.8565], ["O", 0.2922, 0.6324, 0.4939], ["O", 0.3229, 0.097, 0.7519], ["O", 0.9545, 0.7634, 0.9487], ["O", 0.3041, 0.8196, 0.8935], ["Ga", 0.3928, 0.1916, 0.5902], ["Ga", 0.8042, 0.7879, 0.7335], ["O", 0.9137, 0.5445, 0.7993], ["Ga", 0.3636, 0.7565, 0.8489], ["O", 0.7193, 0.8381, 0.522], ["Hf", 0.2076, 0.5322, 0.8654], ["Ga", 0.708, 0.696, 0.5433], ["O", 0.5239, 0.0844, 0.4952], ["O", 0.1341, 0.595, 0.5895]]}, "structure_after_r2scan": {"lattice_angstrom": [[11.782, 0.0, 0.0], [0.0, 11.782, 0.0], [0.0, 0.0, 32.844]], "sites_fractional": [["Ga", 0.0082, 0.972, 0.4508], ["In", 0.2361, 0.2608, 0.453], ["Ga", 0.9642, 0.4893, 0.4474], ["In", 0.2707, 0.7763, 0.461], ["Ga", 0.4828, 0.0004, 0.4443], ["In", 0.7705, 0.2546, 0.4416], ["Ga", 0.4767, 0.4724, 0.4354], ["In", 0.7802, 0.7773, 0.4616], ["As", 0.0997, 0.3736, 0.4046], ["As", 0.372, 0.1352, 0.4043], ["As", 0.1274, 0.8625, 0.4047], ["As", 0.3838, 0.6378, 0.4043], ["As", 0.6189, 0.366, 0.3975], ["As", 0.8989, 0.1124, 0.4058], ["As", 0.6189, 0.8711, 0.41], ["As", 0.8798, 0.6417, 0.4057], ["Ga", 0.0013, 0.2484, 0.3582], ["In", 0.2485, 0.9992, 0.3593], ["Ga", 0.0025, 0.7491, 0.3591], ["In", 0.2468, 0.5018, 0.3619], ["Ga", 0.4938, 0.245, 0.3569], ["In", 0.7468, 0.996, 0.3611], ["Ga", 0.5034, 0.7503, 0.3594], ["In", 0.7542, 0.5092, 0.3591], ["As", 0.1151, 0.125, 0.3139], ["As", 0.385, 0.375, 0.3139], ["As", 0.1151, 0.625, 0.3139], ["As", 0.385, 0.875, 0.3139], ["As", 0.6151, 0.125, 0.3139], ["As", 0.885, 0.375, 0.3139], ["As", 0.6151, 0.625, 0.3139], ["As", 0.885, 0.875, 0.3139], ["Ga", 0.0, 0.0, 0.269], ["In", 0.25, 0.25, 0.269], ["Ga", 0.0, 0.5, 0.269], ["In", 0.25, 0.75, 0.269], ["Ga", 0.5, 0.0, 0.269], ["In", 0.75, 0.25, 0.269], ["Ga", 0.5, 0.5, 0.269], ["In", 0.75, 0.75, 0.269], ["As", 0.1151, 0.375, 0.2242], ["As", 0.385, 0.125, 0.2242], ["As", 0.1151, 0.875, 0.2242], ["As", 0.385, 0.625, 0.2242], ["As", 0.6151, 0.375, 0.2242], ["As", 0.885, 0.125, 0.2242], ["As", 0.6151, 0.875, 0.2242], ["As", 0.885, 0.625, 0.2242], ["Ga", 0.0, 0.25, 0.1794], ["In", 0.25, 0.0, 0.1794], ["Ga", 0.0, 0.75, 0.1794], ["In", 0.25, 0.5, 0.1794], ["Ga", 0.5, 0.25, 0.1794], ["In", 0.75, 0.0, 0.1794], ["Ga", 0.5, 0.75, 0.1794], ["In", 0.75, 0.5, 0.1794], ["As", 0.1151, 0.125, 0.1345], ["As", 0.385, 0.375, 0.1345], ["As", 0.1151, 0.625, 0.1345], ["As", 0.385, 0.875, 0.1345], ["As", 0.6151, 0.125, 0.1345], ["As", 0.885, 0.375, 0.1345], ["As", 0.6151, 0.625, 0.1345], ["As", 0.885, 0.875, 0.1345], ["Ga", 0.9986, 0.9962, 0.0872], ["In", 0.2497, 0.2506, 0.0904], ["Ga", 0.9992, 0.5021, 0.0909], ["In", 0.25, 0.7532, 0.0872], ["Ga", 0.4985, 0.0029, 0.0892], ["In", 0.7531, 0.2416, 0.0879], ["Ga", 0.497, 0.5033, 0.0911], ["In", 0.7554, 0.7509, 0.0877], ["As", 0.1206, 0.385, 0.0464], ["As", 0.3787, 0.1265, 0.0429], ["As", 0.1007, 0.8622, 0.0418], ["As", 0.3892, 0.6211, 0.0432], ["As", 0.6053, 0.3713, 0.0482], ["As", 0.8783, 0.1175, 0.0366], ["As", 0.6161, 0.8812, 0.0435], ["As", 0.9046, 0.6292, 0.0435], ["Ga", 0.0173, 0.2521, 0.0041], ["In", 0.2151, 0.0184, 0.0051], ["Ga", 0.0523, 0.6901, 0.9816], ["In", 0.2408, 0.5104, 0.9949], ["Ga", 0.4644, 0.2839, 0.0029], ["In", 0.7412, 0.9824, 0.9867], ["Ga", 0.5326, 0.7267, 0.0016], ["In", 0.7429, 0.5054, 0.0128], ["O", 0.7843, 0.0826, 0.6599], ["O", 0.3665, 0.385, 0.9733], ["O", 0.3102, 0.7207, 0.5759], ["O", 0.5384, 0.077, 0.7007], ["O", 0.0764, 0.8107, 0.5972], ["O", 0.978, 0.3099, 0.7922], ["Ga", 0.4233, 0.9804, 0.5256], ["Hf", 0.5452, 0.1437, 0.9097], ["Ga", 0.8636, 0.1965, 0.7866], ["Ga", 0.057, 0.7912, 0.6945], ["O", 0.5228, 0.9257, 0.5618], ["O", 0.8376, 0.7524, 0.6448], ["O", 0.3536, 0.3945, 0.4595], ["Ga", 0.7907, 0.4628, 0.6058], ["Ga", 0.7164, 0.3386, 0.8516], ["O", 0.7658, 0.9039, 0.7009], ["Ga", 0.4057, 0.3824, 0.9185], ["O", 0.3625, 0.59, 0.8476], ["O", 0.3469, 0.2155, 0.6927], ["Hf", 0.2528, 0.9258, 0.7713], ["Ga", 0.3572, 0.4887, 0.5047], ["Hf", 0.0194, 0.8768, 0.5383], ["Hf", 0.2598, 0.4644, 0.606], ["O", 0.6778, 0.4944, 0.7498], ["Hf", 0.6703, 0.6883, 0.6363], ["O", 0.7315, 0.6138, 0.4935], ["O", 0.2103, 0.8215, 0.6581], ["Ga", 0.6473, 0.3403, 0.7525], ["O", 0.0074, 0.7578, 0.8225], ["O", 0.6567, 0.6838, 0.8953], ["O", 0.0507, 0.6648, 0.6601], ["O", 0.0819, 0.0096, 0.4988], ["O", 0.3124, 0.9575, 0.8311], ["Ga", 0.1688, 0.0985, 0.5346], ["O", 0.8816, 0.0897, 0.8271], ["Hf", 0.1793, 0.2313, 0.6636], ["Hf", 0.9972, 0.7647, 0.8873], ["O", 0.6714, 0.6929, 0.7015], ["O", 0.1509, 0.4086, 0.6526], ["O", 0.8132, 0.5048, 0.9535], ["O", 0.4271, 0.6498, 0.7273], ["O", 0.4109, 0.2402, 0.8905], ["Ga", 0.053, 0.1704, 0.9274], ["O", 0.1339, 0.6699, 0.8942], ["Hf", 0.6875, 0.4485, 0.5], ["O", 0.6659, 0.275, 0.4926], ["Hf", 0.8025, 0.0474, 0.8818], ["O", 0.6724, 0.9318, 0.8566], ["O", 0.1809, 0.2327, 0.5098], ["O", 0.5117, 0.3246, 0.651], ["O", 0.2517, 0.9437, 0.9492], ["O", 0.1494, 0.7884, 0.5101], ["Ga", 0.9482, 0.4228, 0.8307], ["Ga", 0.1284, 0.9492, 0.629], ["Hf", 0.566, 0.3904, 0.6036], ["O", 0.9156, 0.8797, 0.4824], ["O", 0.7163, 0.8379, 0.9472], ["O", 0.5089, 0.7724, 0.857], ["O", 0.3147, 0.7651, 0.7925], ["O", 0.6566, 0.6419, 0.9847], ["Ga", 0.1969, 0.7115, 0.6157], ["Ga", 0.749, 0.5616, 0.7951], ["O", 0.8711, 0.9121, 0.5797], ["O", 0.6607, 0.517, 0.6338], ["O", 0.8445, 0.8816, 0.7814], ["O", 0.5823, 0.6847, 0.5766], ["O", 0.6697, 0.8889, 0.6179], ["O", 0.8525, 0.1392, 0.7363], ["O", 0.4671, 0.785, 0.9536], ["O", 0.7101, 0.0875, 0.5531], ["O", 0.0568, 0.4503, 0.8686], ["Hf", 0.5833, 0.8613, 0.9047], ["Hf", 0.2411, 0.9786, 0.8869], ["O", 0.0642, 0.5362, 0.9626], ["O", 0.9749, 0.7026, 0.5429], ["Ga", 0.0393, 0.3597, 0.7439], ["O", 0.7766, 0.3182, 0.6267], ["O", 0.113, 0.1445, 0.9792], ["O", 0.2692, 0.248, 0.8129], ["O", 0.9283, 0.3747, 0.7027], ["O", 0.8823, 0.896, 0.872], ["O", 0.6741, 0.2014, 0.8734], ["O", 0.0702, 0.5146, 0.7353], ["Hf", 0.0278, 0.5008, 0.6745], ["O", 0.5156, 0.5916, 0.7952], ["O", 0.6817, 0.0406, 0.9291], ["Hf", 0.3469, 0.59, 0.7813], ["Ga", 0.3097, 0.7946, 0.9476], ["O", 0.0953, 0.9762, 0.7805], ["Ga", 0.517, 0.2338, 0.694], ["O", 0.4332, 0.8922, 0.6555], ["Hf", 0.7023, 0.054, 0.7204], ["O", 0.6764, 0.49, 0.8388], ["O", 0.3175, 0.4368, 0.7611], ["O", 0.5198, 0.4944, 0.493], ["O", 0.6845, 0.2495, 0.7081], ["Ga", 0.5214, 0.9544, 0.616], ["O", 0.8951, 0.6217, 0.8935], ["O", 0.9955, 0.3094, 0.949], ["O", 0.5117, 0.2557, 0.5645], ["O", 0.5119, 0.476, 0.8995], ["O", 0.4495, 0.0909, 0.6281], ["O", 0.2877, 0.6053, 0.6467], ["O", 0.4684, 0.993, 0.9036], ["O", 0.5413, 0.2262, 0.9601], ["O", 0.8574, 0.3693, 0.8722], ["Ga", 0.5808, 0.6269, 0.742], ["Hf", 0.0417, 0.6566, 0.7736], ["O", 0.1714, 0.5795, 0.8054], ["O", 0.4978, 0.2895, 0.7489], ["O", 0.8332, 0.4108, 0.4657], ["O", 0.2641, 0.4038, 0.8923], ["Hf", 0.3179, 0.2675, 0.7561], ["O", 0.7374, 0.292, 0.7967], ["O", 0.923, 0.0969, 0.9171], ["O", 0.0031, 0.9195, 0.6659], ["O", 0.7888, 0.6329, 0.5842], ["Ga", 0.4391, 0.6564, 0.5938], ["O", 0.0527, 0.5304, 0.489], ["Ga", 0.6051, 0.1698, 0.5276], ["O", 0.4983, 0.691, 0.646], ["Hf", 0.3699, 0.0312, 0.6896], ["O", 0.2164, 0.6955, 0.9758], ["Ga", 0.7002, 0.8808, 0.8046], ["O", 0.3409, 0.8805, 0.7208], ["O", 0.4328, 0.4924, 0.5931], ["O", 0.7019, 0.7146, 0.7807], ["O", 0.6407, 0.982, 0.7696], ["O", 0.2169, 0.06, 0.6561], ["O", 0.1024, 0.0109, 0.576], ["O", 0.9319, 0.7173, 0.7282], ["Hf", 0.8532, 0.2372, 0.671], ["Hf", 0.1375, 0.6188, 0.5271], ["Hf", 0.3663, 0.7477, 0.6803], ["O", 0.1415, 0.7677, 0.7413], ["Hf", 0.9507, 0.6773, 0.603], ["O", 0.3226, 0.0769, 0.5517], ["O", 0.3825, 0.9093, 0.4773], ["O", 0.0949, 0.9181, 0.872], ["Hf", 0.9724, 0.9316, 0.8162], ["Ga", 0.2676, 0.2597, 0.8663], ["O", 0.2515, 0.4687, 0.5449], ["Hf", 0.7742, 0.6762, 0.9372], ["Ga", 0.7134, 0.9372, 0.5598], ["Hf", 0.8387, 0.9274, 0.6424], ["O", 0.9259, 0.5105, 0.6253], ["O", 0.1779, 0.1494, 0.8927], ["Hf", 0.9538, 0.4642, 0.9225], ["O", 0.015, 0.2037, 0.6551], ["O", 0.1574, 0.2735, 0.7257], ["O", 0.2776, 0.283, 0.6099], ["O", 0.7004, 0.4295, 0.5587], ["Hf", 0.5408, 0.5929, 0.859], ["O", 0.2895, 0.6253, 0.4936], ["O", 0.3126, 0.0749, 0.7498], ["O", 0.9483, 0.7652, 0.949], ["O", 0.3002, 0.812, 0.892], ["Ga", 0.3855, 0.1815, 0.5895], ["Ga", 0.7887, 0.7751, 0.7317], ["O", 0.9036, 0.5447, 0.7985], ["Ga", 0.366, 0.8051, 0.8419], ["O", 0.7108, 0.8272, 0.52], ["Hf", 0.2009, 0.5479, 0.8641], ["Ga", 0.7, 0.6855, 0.5416], ["O", 0.516, 0.0781, 0.4935], ["O", 0.1188, 0.581, 0.5901]]}, "definitions": "The barrier for holes is the channel's valence edge less the insulator's, and that for electrons is the insulator's conduction edge less the channel's. By our own rule, the glass's valence edge passes over one filled level for every 20 anions, which in oxides usually puts it 0.2 to 0.7 eV under the highest, and with nitrogen can put it further. Its conduction edge passes over up to as many empty levels that are spread over fewer than ten atoms.", "run_times": ["r²SCAN and HSE06 on the channel's crystal in our DFT code (8 atoms): 279 s on 16 vCPUs (AMD EPYC).", "melt, quench and vibrations of the glass with PET-MAD, 6 runs (110 atoms): 1,076 to 1,685 s each on 4 vCPUs (Intel Xeon).", "r²SCAN relaxation of the glass in our DFT code, 6 runs (110 atoms): 216 to 539 s each on 16 vCPUs (AMD EPYC).", "levels of the glass in our DFT code, once with HSE06 and twice with dielectric-dependent PBE0, 6 runs (110 atoms): 463 to 854 s each on 16 vCPUs (AMD EPYC, Intel Xeon).", "melt and quench of the insulator on the channel with PET-MAD, 10 runs (254 atoms): 666 to 1,337 s each on 16 vCPUs (AMD EPYC, Intel Xeon).", "r²SCAN relaxation of the stack in our DFT code, 10 runs (254 atoms): 360 to 1,750 s each on 16 vCPUs (AMD EPYC, Intel Xeon)."]}